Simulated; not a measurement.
{"material": "amorphous Ta₅₂La₄₈ oxide", "family": "optical oxide films and glasses", "design": {"base": "Ta", "second": "La", "second_percent": 48, "third": null, "third_percent": 0, "fourth": null, "fourth_percent": 0}, "nominal_atomic_percent": {"La": 15.89, "O": 66.89, "Ta": 17.22}, "method": "One cell of this glass, which learned potentials quenched from the melt and DFT then relaxed. One cell's values scatter about the glass's. Springs kept the hot anions from pairing. So fast a quench leaves more disorder than a real glass has, and the composition may really crystallise or unmix. VASP then calculated the cells in r²SCAN+rVV10 at one k-point, without spin. A cell counts as relaxed if no force is over 0.15 eV/Å. A learned potential proposes how the ions follow a strain or a field, and directions in which it slides are pinned. That can leave one cell's modulus a fifth too high. The moduli are Voigt's averages, an upper bound. Neighbours are counted within 1.32 times the cation's usual distance to its three nearest anions, and their means are over the cations. The mean bond length averages each kind of bond's median. The formation energy is from the elements' crystals and molecules, whose runs had their own cutoff and k-meshes, with no correction. The electrons' responses are plain r²SCAN's. The spectrum is of independent electrons on a finer mesh, with the empty bands raised by HSE06's shift. Tauc's line is fitted where α is 30,000 to 200,000 per cm, and no gap is given where it ends well below the cells' lowest transitions. The index is at 633 nm, from ε∞ in a finite field, with that spectrum's dispersion.", "check_against_measurements": {"summary": "Against measurements on dense films and bulk glasses of oxides and oxynitrides, this method's mean error, and its root-mean-square error in a change, were: density 1% low and 5% (45 cases); Young's modulus 18% low and 21% (29 cases); index 1% high and 3% (34 cases); dielectric constant κ 3% low and 37% (76 cases); Tauc gap 13% low and 23% (31 cases, and 1 with no value). Over amorphous materials of all sorts, they were 1% high and 2% for 50 bond lengths, and 1% high and 13% for 53 coordination numbers. No formation energy or thermal conductivity was compared.", "properties": {"density": {"bar": "met", "least_change_taken_as_resolved": "12%"}, "Young's modulus": {"bar": "missed, with an error in a change of 21% (23% among films), against a bar of 11% and 64% for predicting no change", "least_change_taken_as_resolved": "26%"}, "refractive index": {"bar": "missed, with an error in a change of 4.1% among films, against a bar of 3.5% and 19% for predicting no change", "least_change_taken_as_resolved": "7%"}, "dielectric constant κ": {"bar": "missed, with an error in a change of 37% (45% among films), against a bar of 15% and 90% for predicting no change", "least_change_taken_as_resolved": "57%"}, "Tauc gap": {"bar": "missed, with an error in a change of 23%, against a bar of 9% and 39% for predicting no change", "least_change_taken_as_resolved": "26%"}, "mean bond length": {"bar": "missed, with an error in a change of 2.7% among films, against a bar of 2% and 22% for predicting no change", "least_change_taken_as_resolved": "4%"}, "mean coordination number": {"bar": "missed, with an error in a change of 13% (15% among films), against a bar of 10% and 69% for predicting no change", "least_change_taken_as_resolved": "17%"}}}, "known_limit": "In the comparison with measurements, five of nine films with much La or Zr had a calculated κ of 1.6 to 1.8 times the measured one, though two of LaLuO₃ had a third too little. So a rise in κ that comes from adding either may not be real.", "atoms_in_the_cell": {"La": 16, "O": 69, "Ta": 18}, "density_g_per_cm3": 7.274, "youngs_modulus_gpa": 81.481, "mean_coordination": 6.588, "mean_bond_length_angstrom": 2.268, "formation_energy_ev_per_atom": -3.417, "bulk_modulus_gpa": 80.595, "shear_modulus_gpa": 30.597, "failures": [], "structure_from_the_learned_potential": {"cubic_cell_side_angstrom": 11.56, "positions_angstrom": {"La": [[4.241, 2.074, 2.818], [1.401, 2.829, 7.485], [3.423, 8.383, 3.838], [9.693, 3.478, 10.077], [7.002, 9.117, 8.155], [8.241, 1.352, 7.361], [3.359, 5.576, 1.753], [0.785, 2.663, 1.739], [6.561, 5.42, 4.017], [8.656, 2.133, 2.194], [3.899, 8.921, 11.02], [4.31, 11.365, 7.571], [7.77, 10.571, 4.82], [9.735, 5.677, 1.371], [11.236, 10.585, 7.6], [10.437, 6.084, 7.312]], "O": [[7.804, 4.432, 2.171], [0.075, 10.905, 5.255], [7.326, 7.007, 6.871], [6.084, 6.391, 9.356], [0.439, 4.419, 5.806], [4.333, 8.736, 8.419], [10.624, 2.242, 6.683], [2.616, 3.617, 2.499], [4.869, 6.739, 3.447], [11.062, 10.345, 1.442], [6.901, 11.398, 9.041], [0.244, 1.151, 0.059], [0.942, 0.57, 3.266], [2.545, 7.831, 1.387], [2.029, 10.19, 0.446], [4.776, 4.082, 11.106], [3.139, 7.286, 6.101], [5.432, 3.967, 8.348], [5.926, 6.334, 0.63], [9.272, 4.871, 5.646], [10.177, 3.485, 0.749], [1.401, 5.011, 0.041], [0.084, 7.078, 5.398], [10.173, 1.002, 9.131], [2.372, 7.226, 9.776], [2.738, 4.481, 9.185], [6.042, 10.205, 6.406], [7.909, 5.05, 11.136], [4.501, 9.671, 1.864], [3.509, 10.977, 9.962], [6.62, 11.15, 0.284], [8.915, 0.933, 11.513], [1.727, 0.476, 6.954], [3.175, 4.386, 6.172], [8.52, 2.249, 4.953], [10.868, 6.197, 10.024], [0.136, 4.168, 8.929], [6.286, 4.675, 6.262], [5.156, 1.609, 10.109], [8.853, 10.702, 6.91], [9.476, 0.213, 3.298], [8.857, 7.556, 0.183], [5.266, 4.232, 2.178], [7.772, 2.331, 9.461], [3.735, 2.258, 7.686], [1.742, 9.328, 7.579], [6.245, 0.311, 3.108], [2.446, 1.998, 9.856], [0.881, 9.168, 3.28], [2.151, 6.168, 3.886], [10.682, 8.321, 8.312], [5.243, 3.279, 4.542], [2.902, 1.75, 4.838], [0.104, 8.321, 11.223], [0.638, 11.049, 9.839], [9.352, 6.621, 3.558], [6.781, 2.435, 0.573], [9.91, 9.302, 4.118], [2.815, 1.206, 0.915], [1.366, 6.283, 7.629], [7.229, 9.283, 2.897], [10.626, 3.18, 3.382], [8.561, 4.755, 8.296], [5.943, 1.612, 6.633], [9.666, 9.954, 10.237], [3.215, 10.501, 5.081], [11.443, 7.202, 2.075], [8.418, 7.413, 9.303], [6.295, 8.716, 10.723]], "Ta": [[2.717, 7.878, 7.893], [10.829, 7.675, 3.828], [1.895, 0.212, 5.079], [4.962, 3.206, 6.384], [4.122, 3.163, 9.557], [1.903, 5.69, 5.656], [1.255, 5.543, 9.86], [7.145, 7.077, 10.898], [0.93, 8.866, 1.245], [6.91, 1.013, 10.518], [10.473, 0.086, 10.716], [10.066, 3.286, 5.192], [6.928, 5.52, 7.894], [6.172, 10.424, 1.944], [11.062, 10.818, 3.326], [2.145, 0.395, 10.901], [6.423, 4.312, 0.67], [10.106, 8.061, 10.093]]}}, "structure_relaxed_by_dft": {"cubic_cell_side_angstrom": 11.455, "positions_angstrom": {"La": [[4.241, 2.048, 2.715], [1.36, 2.83, 7.444], [3.431, 8.353, 3.936], [9.598, 3.433, 9.967], [7.179, 9.033, 7.958], [8.101, 1.414, 7.409], [3.328, 5.569, 1.781], [0.796, 2.744, 1.671], [6.625, 5.517, 4.008], [8.481, 2.128, 2.259], [4.029, 8.98, 10.815], [4.388, 11.232, 7.489], [7.874, 10.664, 4.757], [9.639, 5.631, 1.323], [11.137, 10.54, 7.584], [10.141, 6.04, 7.204]], "O": [[7.727, 4.42, 2.143], [0.194, 10.826, 5.194], [7.46, 6.816, 6.684], [5.989, 6.26, 9.142], [0.292, 4.376, 5.754], [4.306, 8.689, 8.322], [10.489, 2.194, 6.724], [2.606, 3.582, 2.615], [4.858, 6.75, 3.416], [11.063, 10.263, 1.351], [6.741, 11.251, 8.953], [0.188, 1.152, 0.101], [1.167, 0.63, 3.277], [2.714, 7.84, 1.316], [2.128, 10.148, 0.422], [4.719, 4.055, 10.966], [3.098, 7.162, 6.084], [5.433, 3.773, 8.181], [5.846, 6.313, 0.552], [9.006, 4.738, 5.468], [10.035, 3.435, 0.738], [1.438, 4.915, 0.079], [0.025, 7.031, 5.39], [9.967, 0.996, 9.215], [2.392, 7.166, 9.73], [2.741, 4.475, 9.043], [6.138, 10.062, 6.241], [7.813, 4.953, 10.991], [4.291, 10.087, 2.458], [3.417, 10.923, 9.766], [6.028, 10.853, 0.23], [8.613, 0.646, 0.111], [1.665, 0.526, 6.95], [3.026, 4.297, 6.035], [8.493, 2.027, 4.914], [10.77, 6.088, 10.032], [0.128, 4.11, 8.895], [5.8, 4.845, 6.112], [5.021, 1.546, 10.069], [8.821, 10.635, 6.905], [9.596, 0.289, 3.163], [8.758, 7.503, 0.12], [5.196, 4.254, 2.167], [7.619, 2.245, 9.547], [3.67, 2.179, 7.619], [1.677, 9.24, 7.551], [6.49, 0.53, 3.017], [2.332, 2.038, 9.739], [0.971, 9.076, 3.202], [2.032, 6.188, 3.847], [10.498, 8.233, 8.177], [5.442, 3.123, 4.404], [3.231, 1.727, 5.033], [0.19, 8.264, 11.035], [0.565, 10.925, 9.813], [9.269, 6.631, 3.493], [6.574, 2.34, 0.661], [9.921, 9.291, 4.013], [2.774, 1.288, 0.864], [1.278, 6.225, 7.597], [7.099, 9.25, 2.958], [10.556, 3.134, 3.37], [8.371, 4.446, 8.065], [5.901, 1.572, 6.553], [9.521, 9.812, 10.11], [3.235, 10.374, 5.281], [11.408, 7.133, 1.989], [8.416, 7.116, 9.136], [6.346, 8.612, 10.363]], "Ta": [[2.68, 7.805, 7.861], [10.793, 7.632, 3.753], [2.001, 0.258, 5.119], [4.793, 3.094, 6.159], [4.074, 3.089, 9.408], [1.785, 5.665, 5.618], [1.265, 5.486, 9.782], [7.079, 6.941, 10.679], [1.042, 8.772, 1.169], [6.745, 0.883, 10.517], [10.295, 0.017, 10.77], [9.976, 3.204, 5.166], [6.785, 5.371, 7.694], [6.035, 10.446, 2.078], [11.148, 10.772, 3.255], [2.075, 0.42, 10.778], [6.31, 4.251, 0.645], [10.029, 7.945, 10.002]]}}, "run_times": ["melt and quench on the learned potential PET-MAD-S 1.6 (with VASP's single points, to correct its pressure), 6 runs (102 to 103 atoms): 7,578 to 10,361 s each on 4 vCPUs (AMD EPYC).", "r²SCAN+rVV10 relaxation in VASP, 6 runs (102 to 103 atoms): 1,055 to 4,149 s each on 16 vCPUs (AMD EPYC).", "r²SCAN response to a field in VASP, 4 runs (102 to 103 atoms): 3,507 to 4,690 s each on 16 vCPUs (AMD EPYC).", "r²SCAN+rVV10 force constants in VASP, 4 runs (102 to 103 atoms): 1,129 to 1,327 s each on 16 vCPUs (AMD EPYC).", "r²SCAN+rVV10 elastic constants in VASP, 6 runs (102 to 103 atoms): 1,438 to 5,231 s each on 16 vCPUs (AMD EPYC, Intel Xeon).", "HSE06 levels in VASP, 4 runs (102 to 103 atoms): 390 to 708 s each on 16 vCPUs (AMD EPYC, Intel Xeon).", "r²SCAN optical spectrum in VASP, 4 runs (102 to 103 atoms): 1,143 to 1,573 s each on 16 vCPUs (AMD EPYC).", "r²SCAN response to a field in VASP (again, by damped steps, as the Born charges had missed their sum rule) (103 atoms): 4,617 s on 16 vCPUs (AMD EPYC)."]}